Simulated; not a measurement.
{"formula": "K3ZnFe2F9", "space_group": "C2", "property": "Bader charges", "method": {"name": "r²SCAN+U (U = 2.5 eV on Fe), with Bader's analysis of the density", "program": "our DFT code", "known_error": "In our tests on over 100 crystals, our DFT code's and VASP's mean charges of an element differed by 0.01 e in the median, and by about 0.3 e at most, in perchlorates, where our DFT code's match a calculation with all the electrons."}, "notes": ["A Bader charge is not an oxidation state: in a salt it's usually smaller, and in an alloy it also counts how the atoms share the space.", "Our own script averages the atoms' charges, and gives any maximum of the density on a bond between two like atoms of a non-metal or metalloid to those atoms.", "The remaining notes are on the crystal's structure and ground state.", "In our tests on five chlorides and bromides, the gap in r²SCAN with a U was up to 1.5 eV too narrow. We have tested no fluoride, whose gap may be several eV too narrow.", "r²SCAN+U can choose the wrong magnetic order, or give one to a crystal that really has none.", "With a U, an order of the d orbitals can distort a crystal far more than it really does."], "structure": {"cell": {"a": 10.074, "b": 5.77, "c": 7.099, "beta": 90.69}, "sites": [["K", "2a", 0, 0, 0], ["K", "4c", 0.1658, 0.5078, 0.3346], ["Zn", "2b", 0, 0.0081, 0.5], ["Fe", "4c", 0.1673, 0.503, 0.8312], ["F", "2a", 0, 0.4954, 0], ["F", "4c", 0.084, 0.7661, 0.6656], ["F", "4c", 0.0854, 0.2629, 0.6616], ["F", "4c", 0.1613, 0.0116, 0.335], ["F", "4c", 0.2491, 0.7368, 0.0034]], "relaxed_in": "r²SCAN+U (U = 2.5 eV on Fe)", "starting_structure": "a calculated one from the Alexandria database"}, "values": {"mean_charges_e": {"K": 0.9, "Zn": 1.52, "Fe": 1.59, "F": -0.82}, "mean_basin_volumes_Å3": {"K": 18.1, "Zn": 8.3, "Fe": 9.2, "F": 13.9}}, "ground_state": {"method": "r²SCAN+U", "program": "our DFT code", "energy_above_hull_meV_per_atom": 2, "magnetic_order": "antiferromagnetic"}, "notes_on_the_results": {"notes": ["The remaining notes are on the crystal's structure and ground state.", "The crystal's relaxation began in space group P-3m1 with 15 atoms in the primitive cell, and didn't keep that symmetry."]}, "run_times": {"this_property": ["Our DFT code, r²SCAN+U single point with Bader charges (15 atoms, 240 k-points, spin-polarised): 48 s on 16 vCPUs (AMD EPYC)."]}}